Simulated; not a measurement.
{"formula": "Cu4Au3In", "space_group": "Pmma", "property": "optical response and colour of a metal", "method": {"name": "r²SCAN", "program": "dft", "known_error": "In our tests on 21 metals, its reflectance near 633 nm missed the measured one by 4 percentage points in the median, but by 19 to 28 in copper, TiN and AuAl₂, and in an earlier test by 38 in VN."}, "notes": ["The spectrum is that of independent particles, without local fields or spin–orbit coupling. The free electrons' damping isn't calculated, but taken as 0.1 eV. The transitions between bands are smeared by 0.1 eV, and their lifetimes, which would smooth peaks and dips, are left out.", "A reflectance is a flat surface's at normal incidence, and the colour is that of its mirror reflection in daylight. They and ε are means over polarisations. The film is free-standing and has that mean ε, and the sunlight is AM1.5G. The sphere is far smaller than the wavelength, and a value for a range is a mean over photon energy.", "r²SCAN puts the filled d bands of Cu and Au too high, so any transitions from them begin too low, in a true metal by some tenths of an eV.", "The lowest plasmon is taken as the first energy at which ε₁ rises through zero with an ε₂ under 2, or under 5 if that zero is sharp."], "structure": {"cell": {"a": 8.98, "b": 5.749, "c": 4.627}, "sites": [["Cu", "4g", 0, 0.2434, 0], ["Cu", "4k", 0.25, 0.2433, 0.3742], ["Au", "2c", 0, 0, 0.5], ["Au", "2e", 0.25, 0, 0.8883], ["Au", "2f", 0.25, 0.5, 0.8918], ["In", "2d", 0, 0.5, 0.5]], "relaxed_in": "r²SCAN", "starting_structure": "a calculated one from the Alexandria database"}, "values": {"unscreened_plasma_energy_of_free_electrons_eV": 7.27, "least_unscreened_plasma_energy_over_polarisations_eV": 6.84, "polarisation_of_plasmon_and_onset": "along a", "lowest_plasmon_eV": null, "interband_onset_eV": null, "reflectance_percent": {"450 nm": 55, "550 nm": 68, "633 nm": 80, "650 nm": 81}, "permittivity_at_633_nm": {"ε1": -15, "ε2": 9.0}, "interband_ε2": {"0.5 eV": 92, "0.75 eV": 50, "1 eV": 26, "1.25 eV": 16, "1.5 eV": 9.8, "2 eV": 8.0, "3 eV": 7.5, "5 eV": 5.2}, "plasmonic_quality_−ε1/ε2_at_633_nm": 1.6, "colour_CIELAB": {"L*": 87, "a*": 3, "b*": 12, "C*": 13}, "sunlight_absorbed_by_an_opaque_piece_percent": 22, "daylight_through_a_10_nm_film_percent": 39, "width_of_hyperbolic_range_eV": 0.0, "absorption_of_a_small_sphere_in_water_um2_per_um3": {"400 to 700 nm": 26, "700 to 1350 nm": 2.0}, "mean_interband_ε2_from_800_to_2500_nm": 34}, "ground_state": {"method": "r²SCAN", "program": "dft", "energy_above_hull_meV_per_atom": 44, "magnetic_order": "none"}, "notes_on_the_results": {"notes": ["The free electrons' plasma energy is 7.27 eV (7.7 along a, 6.8 along b and 7.3 along c). The plasmon is given for light polarised along a, where the crystal conducts best. That polarisation's ε₁ first rises through zero at 8.40 eV, but with an ε₂ of 2.9 that is too damped to count as a plasmon. With such a loss a zero counts only if its width is under a fifth of its energy, and this one's width is more than that energy. That polarisation has no plasmon up to 21 eV.", "For light polarised along a, the ε₂ of the transitions between bands is already over 1 at 0.3 eV, the lowest energy that is looked at, so no onset is given.", "At 633 nm, by axis, ε is −12 + 5.2i along a, −15 + 4.8i along b and −16 + 17i along c. Depending on the polarisation, it reflects 81% along a, 87% along b and 73% along c, a contrast of 14 points.", "The absorption of a small sphere of it in water has no strong, clear peak between 0.5 and 5 eV, but rises to 84 μm² per μm³ by 5 eV. The sphere's plasmon needs ε₁ near −3.5 and a small ε₂."]}, "run_times": {"this_property": ["r²SCAN single point with independent-particle optics (16 atoms, 252 k-points, 126-point k-mesh for the optics, 221 bands, k·p interpolation between the k-points): 5.0 min on 4 vCPUs (Intel Xeon)."]}}